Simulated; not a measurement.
{"title": "Selective deposition: Hf(NMe₂)₄ [tetrakis(dimethylamido)hafnium] on a layer of the inhibitor SiMe₃(NMe₂) [(dimethylamino)trimethylsilane] on Ru(0001), with a quarter layer of O in hcp hollows (2×2)", "layer": {"each_molecule_binds_by": "SiMe₃(NMe₂) → SiC₃H₉* + C₂H₆N*", "molecules_in_the_full_cell": 2, "molecules_per_nm2": 1.1, "note": "The layer is taken as given here, whether or not it would form and last at a process's temperature."}, "notation": "A star marks what is bound to the surface, and an inhibitor's group is written as its formula in square brackets.", "series": [{"series": "Selective deposition: Hf(NMe₂)₄ [tetrakis(dimethylamido)hafnium] on a layer of SiMe₃(NMe₂) [(dimethylamino)trimethylsilane] on each surface", "what_changes": "the surface"}, {"series": "Selective deposition: each precursor on a layer of SiMe₃(NMe₂) [(dimethylamino)trimethylsilane] on Ru(0001), with a quarter layer of O in hcp hollows (2×2)", "what_changes": "the precursor"}, {"series": "Selective deposition: Hf(NMe₂)₄ [tetrakis(dimethylamido)hafnium] on a layer of each inhibitor on Ru(0001), with a quarter layer of O in hcp hollows (2×2)", "what_changes": "the inhibitor"}], "method": {"slab": "The slab was cut from the bulk crystal, with 4 atomic layers. The lowest 2 are held at the bulk's places. Its pattern was then repeated in a wider cell. Learned potentials proposed the layer's packing. For this record DFT relaxed all but the 56 held atoms of the slab's 163 (Ru₁₁₂Si₂C₁₀H₃₀N₂O₇), in a periodic cell of 14.27 by 14.27 Å at 120° (1.76 nm²) that is 30 Å high. Those atoms and that height are the full layer's.", "dft": "Plane-wave PAW DFT, with a cutoff of 540 eV (around which the plane waves fade out), a 2×2 mesh of k-points shifted from Γ by 0.5 and 0.5 of a step, Gaussian smearing of 0.2 eV and a dipole correction. Each gas is one molecule in a box, at the same cutoff. Structures were converged on r²SCAN+rVV10's own forces, to 0.05 eV/Å, or at worst 0.1, unless a doubt says otherwise, by our optimiser, in which a learned potential only chooses the next point. Each energy is then a single point with a search for lower electronic states, magnetic ones included. The values in optB88-vdW and rev-vdW-DF2 are such single points on r²SCAN+rVV10's structures, and not those methods' own minima or saddles.", "search": "The structures were proposed by the potential PET-MAD (PET-MAD-S 1.6, learned from r²SCAN without spin), with D3(BJ) added. For binding, the whole precursor was dropped on the layer from up to 30 starts, and the lowest were briefly annealed with the layer. A reaction's own start counts as bound too, unless the potential's way in to it has a hump that would hinder it. A lower start behind such a hump is noted, or listed as a reaction if it binds by over 1.8 eV. Each search's energies count from the lowest, in DFT, of a few forms of the layer alone, among them any lower one that it had itself made. These reactions were searched, unless a note says otherwise: the sort that is fastest on the clean face and up to two others, at the roomiest places that the layer leaves, and the likeliest of a few sorts of attack on the inhibitor. For each, the precursor was lowered into the layer from up to 30 starts, held with its bonds half made, and annealed. The lowest structures were climbed to saddles, or scanned along those bonds. Where the top was low, the precursor was also drawn back out by stages, to look for a higher point on its way in. DFT then converged the best path's top and its products, but didn't follow the path between them. A saddle has a negative curvature in DFT along the reacting bonds, and may have soft unstable motions besides. Where none was reached, the top is a structure that springs held, without the springs' energy, which can lie above or below the true saddle. Where the way in has a top too, the values are for the one whose free energy at 500 K is estimated to be higher, and each rate takes whichever is higher by its own method and temperature. A second learned potential also annealed some of the best structures, and its structure is used where DFT found that clearly lower. Where that had lowered a saddle much, its products were also relaxed from there, and are given if they're clearly lower. A lower pose or path, or another reaction altogether, may exist.", "states": "All of these are r²SCAN+rVV10's, unless a key names another method. An atom's number is its place in the cell, and a bonded neighbour is any atom within about 1.3 times the sum of the covalent radii, which at a saddle can be a mere contact. Energies count from the surface before the step, with any arriving gas far away. The dipole is the whole cell's, and is positive where its positive end is on top. The room above a site is the mean distance to the inhibitors' nearest heavy atom from points 1.5, 3 and 4.5 Å above it, each counted up to 6 Å. Positions are those of the precursor and the atoms that hold it, with the vacuum along +z.", "rates": "Rates are by transition-state theory, from each named method's energies on r²SCAN+rVV10's structures, with a value for each temperature. The spread is the range of the methods' logarithms. rev-vdW-DF2 and optB88-vdW are close kin, so their agreement shows little. Gases are ideal, with their translation, rigid rotation, symmetry number and spin. Estimated vibrations come from a rule of ours, which turns a gas's rigid motions into soft vibrations and is fitted to calculated ones, so their prefactors are only typical ones. On 919 calculated states, most of them outside that fit, it misses the free energy's thermal part by 12% on average (about 13-fold in a rate at 280 °C), and by far more with bulky ligands, so it's shifted to match a like calculated state where there is one. For a bulky precursor that is bonded or reacting on an insulator's layer, that shift instead comes from fits of ours to how tightly its structure is held, made on about 4,000 calculated states. With each face left out in turn, they miss those states' thermal part by 5% on average (about threefold in a rate at 250 °C). They're less sure in the most crowded states, and at a top that is no saddle. On a conductor's layer the same fits are used, and are less sure, since they were made on insulators. They're corrected there by half of their mean miss on the clean face, for that precursor or else for others. Every site is taken to cover 0.2 nm², to match the calculated one, to ignore its neighbours and to trap each molecule that strikes it while it's empty. Desorption follows from that by detailed balance. “At once” marks a constant over kT/h, about 10¹³ s⁻¹, where this theory fails and no spread is given. A reaction's rate is how fast an unreacted site is converted for good, if that were its only reaction. A product can fall back until its by-product leaves, or until a further step uses it up, which is assumed to take a second. Only the time that a site spends unreacted is counted, so a rate can exceed that step's. An H atom that splits off an arriving molecule on a metal is assumed not to return. The rate includes the wait for a molecule, so it can't exceed the collisions, and methods that all reach that limit may still differ on the barrier. Tunnelling, other conformers and a weakly bound molecule's free gliding are left out, so the spread isn't the whole error. These are single steps on an ideal face, and not rates of growth."}, "known_errors": ["This method's transition states missed our check against measurements: r²SCAN+rVV10 put 18 of 19, mostly of small molecules on silicon and metals, lower against the gas than experiments do, and was off by 0.38 eV on average (76% of their mean size, or 3.7 decades in a rate at 250 °C), and rev-vdW-DF2 by 0.30 eV (59%). A second check judged r²SCAN+rVV10's mean errors by pass marks that we fixed beforehand. Its measurements are mostly of small molecules, and its desorptions mostly of weakly bound ones, near 200 K. The 55 free-energy barriers to desorption from metals were 22% off, mostly too high, which passes, but is no better than guessing one value for all (rev-vdW-DF2 was 30% off, mostly too low, and misses). Without Au and Ag r²SCAN+rVV10's error is 32%, which would miss. The 31 on bare oxides and graphite were 18% off, which passes (rev-vdW-DF2 was 29% off, and misses). The 20 prefactors of desorption were 1.5 decades off, mostly too high, which only just passes, but is no better than guessing one value for all. The 16 free-energy barriers to a first reaction on metals were 26% off, mostly too low, which misses (rev-vdW-DF2 was 26% off, mostly too low, and misses). The 14 free-energy barriers to a layer's decomposition on metals were 51% off, mostly too high, which misses, and is no better than guessing one value for all (rev-vdW-DF2 was 50% off, and misses). The worst was four times too high, in a perfect layer that left its fragments no free site, and 3 more layers gave no value. The 10 chances that a precursor reacts at a collision were 4.2 decades off, too high in 8, which misses, and is no better than guessing one value for all (rev-vdW-DF2 was 4.0 decades off, too high in 8, and misses). About half of those references are our estimates from the dose that saturates a face, whereas the calculation is for its best site. The 12 chances that H₂ or CH₄ reacts at a collision with a metal were 1.6 decades off, too high in 12, which passes (rev-vdW-DF2 was 1.0 decades off, too high in 10, and passes). The 43 full layers' densities were 27% off, which misses. On metals the outcome was right for 42 of 43 molecules that react on heating, and 18 of 27 that leave whole, which misses. Another 5 of its slowest cases hadn't ended. No rate was checked for a precursor of Mo, Ru or Hf, on a native oxide, or for any precursor on a layer.", "The layer is one packing in a small periodic cell, on an ideal slab, and a missing molecule repeats in every cell. A real layer has a range of gaps, and boundaries and dirt, and can spread aside to make room. A co-reactant can also change it, as by hydrolysing a silane's remaining ligands. So these numbers don't say whether a real film grows. No barrier in a layer has been checked against a measurement.", "Forty cases on layers were searched again, from another seed and with twice the effort. In r²SCAN+rVV10, 76 bound states moved by 0.06 eV on average (5% of the binding), and three were lower by 0.2 to 0.9 eV. 126 reactions' tops moved by 0.15 eV (13% of their mean distance from the gas's level): 12 were lower by 0.2 to 1.3 eV, and 14 higher by 0.2 to 1.0. So the fastest rate at 250 °C moved over a hundredfold on 17 of 75 faces. Both searches share their potentials and their rules for sites, and can miss the same path.", "Outside the rates, energies are electronic ones, extrapolated to no smearing, with no zero-point, thermal or entropy terms and no spin–orbit coupling. They hold for this slab and coverage, and the slab's size wasn't varied for this case.", "These are calculated steps on ideal slabs, and no forecast of whether or where a film grows, even where the methods agree. A rule that we built on such steps called 22 of 50 published cases of selective deposition rightly (44%), where always saying “no selectivity” gets 25."], "on_the_full_layer": {"the_layer_alone": {"room_above_the_roomiest_site_Å": 3.5, "work_function_eV": 3.73, "dipole_e_Å": 1.38}, "binding": {"value": {"quantity": "adsorption energy of the whole precursor, which is negative where it binds", "eV": {"r²SCAN+rVV10": -1.02, "optB88-vdW": -1.18, "rev-vdW-DF2": -0.85}, "agreement": "The slab's 3 methods with dispersion agree on the sign, and span 0.33 eV, or 32% of r²SCAN+rVV10's value."}, "held_by": "no bond or hydrogen bond, going by distances", "shortest_distances_Å": {"its Hf to an inhibitor's H": 3.1}, "height_of_its_Hf_above_the_undisturbed_layer's_highest_heavy_atom_Å": 1.9, "bader_charge_of_the_bound_molecule_e": 0.01}, "reactions": [{"sort": "scission of one of its C–H bonds on the face's metal atoms", "equation": "Hf(NMe₂)₄ → C₈H₂₃HfN₄* + H*, by C–H scission, on the face's metal atoms", "outcome": "DFT converged a saddle, which in the learned potential leads from the whole precursor to the products.", "doubts": ["Some of these results are doubtful; see the notes after them."], "values": [{"quantity": "energy of the saddle, from the layer and the gas apart", "eV": {"r²SCAN+rVV10": -0.02, "optB88-vdW": -0.07, "rev-vdW-DF2": 0.18}, "agreement": "The slab's 3 methods with dispersion disagree on the sign, and span 0.25 eV."}, {"quantity": "barrier, from the bound precursor to the saddle", "eV": {"r²SCAN+rVV10": 1.01, "optB88-vdW": 1.1, "rev-vdW-DF2": 1.03}, "agreement": "The slab's 3 methods with dispersion span 0.09 eV, or 9% of r²SCAN+rVV10's value."}, {"quantity": "that top less the same reaction's on the clean face, each from its own reactants apart, in its own cell and at its own best site, which needn't be the same one", "eV": {"r²SCAN+rVV10": 2.52, "optB88-vdW": 1.99, "rev-vdW-DF2": 2.1}, "agreement": "The slab's 3 methods with dispersion agree on the sign, and span 0.53 eV, or 21% of r²SCAN+rVV10's value."}, {"quantity": "reaction energy with all the products on the surface, from the layer and the gas apart", "eV": {"r²SCAN+rVV10": -1.49, "optB88-vdW": -1.15, "rev-vdW-DF2": -0.95}, "agreement": "The slab's 3 methods with dispersion agree on the sign, and span 0.54 eV, or 36% of r²SCAN+rVV10's value."}], "states": [{"state": "the reaction's top", "energy_eV": -0.02, "lengths_Å": {"C183–H187": 1.65, "H187–Ru90": 2.05, "C183–Ru90": 3.68}, "height_of_its_Hf_above_the_undisturbed_layer's_highest_heavy_atom_Å": 1.0, "bonded_neighbours_Å": {"Ru90": "O118 2.00, 9 Ru at 2.58 to 2.82", "C183": "H186 1.09, H188 1.09, N184 1.38, Ru104 2.48", "H187": "Ru104 1.71"}, "bader_charges_e": {"Ru90": 0.27, "C183": 0.36, "H187": -0.1}, "work_function_eV": 3.51, "dipole_e_Å": 1.58}, {"state": "the products on the surface", "energy_eV": -1.49, "lengths_Å": {"C183–H187": 2.85, "H187–Ru90": 1.82, "C183–Ru90": 4.4}, "height_of_its_Hf_above_the_undisturbed_layer's_highest_heavy_atom_Å": -0.6, "bonded_neighbours_Å": {"Ru90": "H187 1.82, O118 1.99, 9 Ru at 2.58 to 2.81", "C183": "H188 1.09, H186 1.11, N184 1.41, Ru107 2.15, Ru104 2.45", "H187": "Ru93 1.79, Ru90 1.82"}, "bader_charges_e": {"Ru90": 0.31, "C183": 0.15, "H187": -0.25}, "work_function_eV": 3.75, "dipole_e_Å": 1.34}], "positions_Å": {"the reaction's top": "Ru90 3.56 2.12 12.37; Ru104 1.56 3.82 12.39; Hf164 3.20 4.03 17.37; C165 3.12 1.23 16.67; N166 4.09 2.24 17.07; C167 5.42 1.69 17.13; H168 3.16 0.36 17.35; H169 2.09 1.61 16.73; H170 3.29 0.88 15.64; H171 5.48 0.86 17.84; H172 6.14 2.45 17.44; H173 5.74 1.30 16.15; C174 5.30 6.18 17.30; N175 4.41 5.43 18.17; C176 4.48 5.89 19.54; H177 5.17 5.90 16.25; H178 5.11 7.26 17.37; H179 6.36 6.01 17.56; H180 3.79 5.33 20.17; H181 4.23 6.96 19.62; H182 5.49 5.77 19.95; C183 1.55 3.95 14.86; N184 2.35 4.79 15.60; C185 2.27 6.18 15.28; H186 1.47 2.93 15.25; H187 2.53 3.30 13.70; H188 0.57 4.34 14.59; H189 2.90 6.78 15.94; H190 2.69 6.38 14.25; H191 1.25 6.58 15.31; C192 1.28 2.54 19.43; N193 1.72 3.72 18.71; C194 0.87 4.86 18.97; H195 1.26 2.72 20.51; H196 0.27 2.24 19.13; H197 1.96 1.70 19.24; H198 0.87 5.13 20.04; H199 1.22 5.74 18.42; H200 -0.17 4.68 18.67"}, "notes_on_the_results": {"doubts": ["The search moved inhibitors by up to 2.4 Å across the face, and the energies include that. No barrier to those moves was calculated, so the layer may block more than this shows."]}}, {"sort": "an attack across the Si–O bond that anchors the inhibitor", "equation": "O–[C₃H₉Si]* + Hf(NMe₂)₄ → O–Hf(NMe₂)₃* + [C₃H₉Si]NMe₂"}], "not_searched": ["The clean face's reaction Hf(NMe₂)₄ → Hf(NMe₂)₃* + NMe₂* wasn't searched here."], "rates": {"celsius": [150, 250, 350], "gas_pressure_Pa": 10, "log10_collisions_with_a_site_per_second": [4.1, 4.1, 4.0], "the_whole_molecule": {"vibrations": "estimated", "entropy_of_adsorption_J_per_mol_K_at_250_C_and_1_bar": -215, "desorption": {"log10_prefactor_per_second_at_250_C": 19.1, "arrhenius_activation_energy_eV_at_250_C": {"r²SCAN+rVV10": 0.91, "rev-vdW-DF2": 0.74, "optB88-vdW": 1.06}, "log10_rate_constant_per_second": {"r²SCAN+rVV10": [8.2, 10.3, 11.7], "rev-vdW-DF2": [10.3, 12.0, "at once"], "optB88-vdW": [6.4, 8.9, 10.5], "spread": [3.9, 3.1, null]}}, "log10_share_of_sites_taken_if_it_did_not_react": {"r²SCAN+rVV10": [-4.1, -6.2, -7.7], "rev-vdW-DF2": [-6.2, -7.9, -9.1], "optB88-vdW": [-2.3, -4.8, -6.4], "spread": [3.9, 3.1, 2.7]}}, "reactions": [{"equation": "Hf(NMe₂)₄ → C₈H₂₃HfN₄* + H*, by C–H scission, on the face's metal atoms", "note": "By r²SCAN+rVV10 at 250 °C its H could return within a second, so its rate holds only if that H is carried off.", "vibrations": "estimated", "over_its_transition_state_from_the_bound_molecule": {"log10_prefactor_per_second_at_250_C": 11.6, "arrhenius_activation_energy_eV_at_250_C": {"r²SCAN+rVV10": 0.91, "rev-vdW-DF2": 0.93, "optB88-vdW": 1.0}, "log10_rate_constant_per_second": {"r²SCAN+rVV10": [0.8, 2.8, 4.2], "rev-vdW-DF2": [0.5, 2.6, 4.0], "optB88-vdW": [-0.4, 1.9, 3.5], "spread": [1.2, 0.9, 0.7]}}, "log10_reverse_rate_constant_per_second": {"r²SCAN+rVV10": [-0.5, 2.8, 5.1], "rev-vdW-DF2": [3.6, 6.2, 8.0], "optB88-vdW": [4.3, 6.7, 8.4], "spread": [4.8, 3.9, 3.3]}, "log10_chance_that_a_colliding_molecule_reacts_before_it_leaves": {"r²SCAN+rVV10": [-7.5, -7.5, -7.5], "rev-vdW-DF2": [-9.8, -9.4, -9.1], "optB88-vdW": [-6.8, -7.0, -7.0], "spread": [3.0, 2.4, 2.1]}, "log10_rate_per_site_per_second_if_it_were_the_only_reaction": {"r²SCAN+rVV10": [-3.3, -3.4, -3.4], "rev-vdW-DF2": [-5.7, -5.3, -5.0], "optB88-vdW": [-2.7, -2.9, -3.0], "spread": [3.0, 2.4, 2.0]}}, {"equation": "O–[C₃H₉Si]* + Hf(NMe₂)₄ → O–Hf(NMe₂)₃* + [C₃H₉Si]NMe₂, where the inhibitor's group is in square brackets", "vibrations": "estimated", "over_its_transition_state_from_the_bound_molecule": {"log10_prefactor_per_second_at_250_C": 6.3, "arrhenius_activation_energy_eV_at_250_C": {"r²SCAN+rVV10": 0.44, "rev-vdW-DF2": 0.89, "optB88-vdW": 1.0}, "log10_rate_constant_per_second": {"r²SCAN+rVV10": [1.1, 2.1, 2.8], "rev-vdW-DF2": [-4.3, -2.3, -0.9], "optB88-vdW": [-5.6, -3.3, -1.8], "spread": [6.7, 5.4, 4.6]}}, "log10_reverse_rate_constant_per_second": {"r²SCAN+rVV10": [-9.3, -5.7, -3.2], "rev-vdW-DF2": [-11.8, -7.7, -4.9], "optB88-vdW": [-12.5, -8.3, -5.4], "spread": [3.2, 2.6, 2.2]}, "desorption_of_its_by_product": {"log10_prefactor_per_second_at_250_C": 19.9, "arrhenius_activation_energy_eV_at_250_C": {"r²SCAN+rVV10": 1.29, "rev-vdW-DF2": 1.2, "optB88-vdW": 1.47}, "log10_rate_constant_per_second": {"r²SCAN+rVV10": [4.5, 7.5, 9.4], "rev-vdW-DF2": [5.6, 8.3, 10.2], "optB88-vdW": [2.3, 5.7, 8.0], "spread": [3.3, 2.6, 2.2]}}, "log10_chance_that_a_colliding_molecule_reacts_before_it_leaves": {"r²SCAN+rVV10": [-7.1, -8.2, -8.9], "rev-vdW-DF2": [-14.6, -14.3, -14.0], "optB88-vdW": [-12.0, -12.2, -12.2], "spread": [7.5, 6.1, 5.1]}, "log10_rate_per_site_per_second_if_it_were_the_only_reaction": {"r²SCAN+rVV10": [-3.0, -4.1, -4.9], "rev-vdW-DF2": [-10.5, -10.2, -10.0], "optB88-vdW": [-7.9, -8.1, -8.2], "spread": [7.5, 6.1, 5.1]}}]}}, "on_the_layer_with_one_molecule_missing": {"the_layer_alone": {"room_above_the_roomiest_site_Å": 5.6, "work_function_eV": 4.4, "dipole_e_Å": 0.73}, "binding": {"value": {"quantity": "adsorption energy of the whole precursor, which is negative where it binds", "eV": {"r²SCAN+rVV10": -2.97, "optB88-vdW": -2.65, "rev-vdW-DF2": -2.37}, "agreement": "The slab's 3 methods with dispersion agree on the sign, and span 0.60 eV, or 20% of r²SCAN+rVV10's value."}, "held_by": "bonding of its Hf to the face's O, bonding of its Hf to the face's Ru and bonding of its N to the face's Ru", "shortest_distances_Å": {"its N to the face's Ru": 2.25, "its Hf to the face's Ru": 2.82, "its Hf to the face's O": 2.2}, "height_of_its_Hf_above_the_undisturbed_layer's_highest_heavy_atom_Å": -1.0, "bader_charge_of_the_bound_molecule_e": 0.32}, "reactions": [{"sort": "scission of one of its C–H bonds on the face's metal atoms", "equation": "Hf(NMe₂)₄ → C₈H₂₃HfN₄* + H*, by C–H scission, on the face's metal atoms", "outcome": "DFT converged a saddle, which in the learned potential leads from the whole precursor to the products. On the way in between the inhibitors, the potential found no hump that lay above both its own top of the reaction and a level 1.1 eV under the gas.", "values": [{"quantity": "energy of the saddle, from the layer and the gas apart", "eV": {"r²SCAN+rVV10": -2.23, "optB88-vdW": -1.85, "rev-vdW-DF2": -1.66}, "agreement": "The slab's 3 methods with dispersion agree on the sign, and span 0.57 eV, or 26% of r²SCAN+rVV10's value."}, {"quantity": "barrier, from the bound precursor to the saddle", "eV": {"r²SCAN+rVV10": 0.73, "optB88-vdW": 0.79, "rev-vdW-DF2": 0.71}, "agreement": "The slab's 3 methods with dispersion span 0.08 eV, or 11% of r²SCAN+rVV10's value."}, {"quantity": "that top less the same reaction's on the clean face, each from its own reactants apart, in its own cell and at its own best site, which needn't be the same one", "eV": {"r²SCAN+rVV10": 0.3, "optB88-vdW": 0.22, "rev-vdW-DF2": 0.26}, "agreement": "The slab's 3 methods with dispersion agree on the sign, and span 0.08 eV, or 27% of r²SCAN+rVV10's value."}, {"quantity": "reaction energy with all the products on the surface, from the layer and the gas apart", "eV": {"r²SCAN+rVV10": -3.1, "optB88-vdW": -2.65, "rev-vdW-DF2": -2.47}, "agreement": "The slab's 3 methods with dispersion agree on the sign, and span 0.63 eV, or 20% of r²SCAN+rVV10's value."}], "states": [{"state": "the reaction's top", "energy_eV": -2.23, "lengths_Å": {"C161–H165": 1.33, "H165–Ru106": 1.79, "C161–Ru106": 2.29}, "height_of_its_Hf_above_the_undisturbed_layer's_highest_heavy_atom_Å": -1.1, "bonded_neighbours_Å": {"Ru106": "H165 1.79, N162 2.20, C161 2.29, 9 Ru at 2.67 to 2.89", "C161": "H166 1.09, H164 1.09, H165 1.33, N162 1.40, Ru106 2.29", "H165": "C161 1.33, Ru106 1.79, Ru99 1.96"}, "bader_charges_e": {"Ru106": 0.21, "C161": 0.31, "H165": -0.05}, "work_function_eV": 3.74, "dipole_e_Å": 1.37}, {"state": "the products on the surface", "energy_eV": -3.1, "lengths_Å": {"C161–H165": 3.54, "H165–Ru106": 4.25, "C161–Ru106": 2.15}, "height_of_its_Hf_above_the_undisturbed_layer's_highest_heavy_atom_Å": -1.0, "bonded_neighbours_Å": {"Ru106": "C161 2.15, N162 2.20, 9 Ru at 2.68 to 2.80", "C161": "H164 1.09, H166 1.09, N162 1.38, Ru106 2.15", "H165": "Ru112 1.85, Ru85 1.87, Ru94 1.89"}, "bader_charges_e": {"Ru106": 0.18, "C161": 0.29, "H165": -0.25}, "work_function_eV": 3.78, "dipole_e_Å": 1.33}], "positions_Å": {"the reaction's top": "Ru89 -0.56 5.66 12.36; Ru92 -0.02 8.22 12.26; Ru99 -1.47 12.68 12.35; Ru106 -2.02 9.94 12.66; Ru107 2.02 6.51 12.43; O113 0.96 9.33 13.71; Hf142 0.00 7.81 15.03; C143 3.06 7.56 15.24; N144 1.98 6.72 14.67; C145 2.12 5.41 15.32; H146 4.04 7.11 15.07; H147 2.91 7.66 16.32; H148 3.07 8.55 14.79; H149 2.17 5.53 16.41; H150 1.29 4.75 15.07; H151 3.06 4.92 15.00; C152 -2.29 5.56 15.60; N153 -1.08 6.29 15.90; C154 -0.49 5.72 17.10; H155 -2.80 5.97 14.72; H156 -3.00 5.60 16.44; H157 -2.08 4.50 15.40; H158 0.42 6.26 17.40; H159 -1.19 5.76 17.94; H160 -0.21 4.67 16.94; C161 -1.53 10.64 14.79; N162 -1.85 9.27 14.75; C163 -3.03 9.01 15.60; H164 -0.53 10.87 15.15; H165 -1.21 11.22 13.64; H166 -2.30 11.30 15.19; H167 -3.33 7.97 15.52; H168 -3.88 9.64 15.31; H169 -2.76 9.23 16.63; C170 1.41 10.07 16.69; N171 0.50 8.94 16.67; C172 -0.21 8.87 17.94; H173 1.90 10.20 15.73; H174 2.18 9.95 17.47; H175 0.88 11.00 16.93; H176 -0.96 8.08 17.93; H177 -0.72 9.82 18.14; H178 0.47 8.69 18.78"}}], "not_searched": ["No further reaction was searched, since in the learned potential the precursor reacts freely with the face itself."], "rates": {"celsius": [150, 250, 350], "gas_pressure_Pa": 10, "log10_collisions_with_a_site_per_second": [4.1, 4.1, 4.0], "the_whole_molecule": {"vibrations": "estimated", "entropy_of_adsorption_J_per_mol_K_at_250_C_and_1_bar": -314, "desorption": {"log10_prefactor_per_second_at_250_C": 24.2, "arrhenius_activation_energy_eV_at_250_C": {"r²SCAN+rVV10": 2.84, "rev-vdW-DF2": 2.24, "optB88-vdW": 2.52}, "log10_rate_constant_per_second": {"r²SCAN+rVV10": [-9.6, -3.1, 1.3], "rev-vdW-DF2": [-2.5, 2.7, 6.1], "optB88-vdW": [-5.8, 0.0, 3.9], "spread": [7.1, 5.8, 4.8]}}, "log10_share_of_sites_taken_if_it_did_not_react": {"r²SCAN+rVV10": [0.0, 0.0, 0.0], "rev-vdW-DF2": [0.0, 0.0, -2.1], "optB88-vdW": [0.0, 0.0, -0.2], "spread": [0.0, 0.0, 2.1]}}, "reactions": [{"equation": "Hf(NMe₂)₄ → C₈H₂₃HfN₄* + H*, by C–H scission, on the face's metal atoms", "note": "By r²SCAN+rVV10 at 150 °C its H could return within a second, so its rate holds only if that H is carried off.", "vibrations": "estimated", "over_its_transition_state_from_the_bound_molecule": {"log10_prefactor_per_second_at_250_C": 13.1, "arrhenius_activation_energy_eV_at_250_C": {"r²SCAN+rVV10": 0.69, "rev-vdW-DF2": 0.67, "optB88-vdW": 0.75}, "log10_rate_constant_per_second": {"r²SCAN+rVV10": [4.9, 6.5, 7.6], "rev-vdW-DF2": [5.1, 6.7, 7.7], "optB88-vdW": [4.2, 5.9, 7.1], "spread": [0.9, 0.8, 0.6]}}, "log10_reverse_rate_constant_per_second": {"r²SCAN+rVV10": [2.0, 4.1, 5.5], "rev-vdW-DF2": [2.6, 4.5, 5.9], "optB88-vdW": [2.9, 4.8, 6.1], "spread": [0.9, 0.7, 0.6]}, "log10_chance_that_a_colliding_molecule_reacts_before_it_leaves": {"r²SCAN+rVV10": [0.0, 0.0, 0.0], "rev-vdW-DF2": [0.0, 0.0, 0.0], "optB88-vdW": [0.0, 0.0, 0.0], "spread": [0.0, 0.0, 0.0]}, "log10_rate_per_site_per_second": {"r²SCAN+rVV10": [4.1, 4.1, 4.0], "rev-vdW-DF2": [4.1, 4.1, 4.0], "optB88-vdW": [3.9, 4.1, 4.0], "spread": [0.2, 0.0, 0.0]}}]}}, "run_times": ["annealing of the layer with the learned potential PET-MAD and D3(BJ), 2 runs (141 to 163 atoms): 335 to 367 s each on 16 vCPUs (Intel Xeon).", "search for the precursor's poses on the layer with the learned potential PET-MAD and D3(BJ), 2 runs (178 to 200 atoms): 930 to 1,271 s each on 16 vCPUs (AMD EPYC, Intel Xeon).", "search for the precursor's reaction in the layer with the learned potential PET-MAD and D3(BJ), 3 runs (178 to 200 atoms): 2,908 to 5,932 s each on 16 vCPUs (AMD EPYC).", "r²SCAN+rVV10 relaxation of a molecule in the DFT code, with the learned potential PET-MAD choosing the steps (37 atoms): 101 s on 16 vCPUs (AMD EPYC).", "r²SCAN+rVV10 single point of a molecule in the DFT code, with a search for lower electronic states (37 atoms): 54 s on 16 vCPUs (AMD EPYC).", "r²SCAN+rVV10 relaxation, with the learned potential PET-MAD choosing the steps, 8 runs (200 atoms): 172 to 1,028 s each on 32 vCPUs (AMD EPYC, Intel Xeon).", "anneals by molecular dynamics, and relaxations with a learned potential, and not DFT, 8 runs (178 to 200 atoms): 120 to 228 s each on one shared H100.", "r²SCAN+rVV10 single point, with a search for lower electronic states, 13 runs (163 to 200 atoms): 1,200 to 4,732 s each on 32 vCPUs (AMD EPYC, Intel Xeon).", "r²SCAN+rVV10 relaxation, with the learned potential PET-MAD choosing the steps, 8 runs (141 to 178 atoms): 141 to 1,903 s each on 16 vCPUs (AMD EPYC, Intel Xeon).", "a run of the DFT code that needed more memory, 8 runs (163 to 178 atoms): 631 to 2,919 s each on 16 vCPUs (AMD EPYC, Intel Xeon).", "r²SCAN+rVV10 held relaxation, with the learned potential PET-MAD choosing the steps (200 atoms): 327 s on 32 vCPUs (AMD EPYC).", "r²SCAN+rVV10 search for a saddle in the DFT code, with the learned potential PET-MAD choosing the steps, 4 runs (200 atoms): 663 to 1,773 s each on 32 vCPUs (AMD EPYC, Intel Xeon).", "r²SCAN+rVV10 relaxation of a molecule in the DFT code, with the learned potential PET-MAD choosing the steps (22 atoms): 58 s on 8 vCPUs (AMD EPYC).", "r²SCAN+rVV10 single point of a molecule in the DFT code, with a search for lower electronic states (22 atoms): 43 s on 8 vCPUs (AMD EPYC).", "rev-vdW-DF2 single point, with a search for lower electronic states, 9 runs (163 to 200 atoms): 456 to 1,176 s each on 32 vCPUs (AMD EPYC, Intel Xeon).", "optB88-vdW single point, with a search for lower electronic states, 5 runs (141 to 178 atoms): 2,846 to 5,875 s each on 16 vCPUs (Intel Xeon).", "rev-vdW-DF2 single point of a molecule in the DFT code, with a search for lower electronic states (37 atoms): 31 s on 16 vCPUs (AMD EPYC).", "optB88-vdW single point of a molecule in the DFT code, with a search for lower electronic states (37 atoms): 23 s on 16 vCPUs (AMD EPYC).", "optB88-vdW single point, with a search for lower electronic states, 8 runs (178 to 200 atoms): 561 to 2,920 s each on 32 vCPUs (AMD EPYC, Intel Xeon).", "rev-vdW-DF2 single point of a molecule in the DFT code, with a search for lower electronic states (22 atoms): 37 s on 8 vCPUs (Intel Xeon).", "optB88-vdW single point of a molecule in the DFT code, with a search for lower electronic states (22 atoms): 40 s on 8 vCPUs (Intel Xeon).", "r²SCAN+rVV10 single point, with a search for lower electronic states (141 atoms): 3,160 s on 16 vCPUs (AMD EPYC).", "r²SCAN+rVV10 search for a saddle in the DFT code, with the learned potential PET-MAD choosing the steps (178 atoms): 1,170 s on 16 vCPUs (Intel Xeon).", "rev-vdW-DF2 single point, with a search for lower electronic states, 4 runs (141 to 178 atoms): 1,481 to 3,334 s each on 16 vCPUs (Intel Xeon)."]}